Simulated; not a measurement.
{"formula": "Mg5NiO6", "space_group": "C2/m", "property": "surface energy and band edges", "of": {"face": "(1 1 1)", "termination": "Mg2O2, with MgNiO2 at 0.94 Å beneath it as cut"}, "method": {"name": "r²SCAN+U (U = 2.4 eV on Ni) on a slab, with HSE06 for the band edges that are marked so", "program": "dft", "known_error": "Magnets with a gap are untested, and on ten faces of other crystals ionisation energies were on average 0.8 eV too low in r²SCAN and 0.4 eV off in HSE06, and up to 1.7 and 1.1 too low. No slab in those tests had a U."}, "notes": ["The slab was started in the crystal's magnetic order, and no other was tried at the face.", "The band edges are the crystal's own, and leave out the face's states in the gap.", "The moments are sizes, for each element's outermost atoms, however deep those lie. Each is within a sphere whose radius is about 0.4 of its atom's shortest bond, so a change in that bond at the face changes the value by that alone.", "The cut breaks 25.4 Mg–O (2.09 to 2.10 Å) and 5.1 Ni–O (2.11 Å) bonds per nm², for the two new faces together.", "With a U, the d or f electrons at a face may have several states, and no other was sought.", "The slab is bare and stoichiometric. A learned potential (PET-OMat) chose its cut and starting positions, from which r²SCAN+U relaxed it, with its middle held. A reconstruction may have been missed.", "The remaining notes are on the crystal's structure and ground state.", "In our tests on oxides of divalent Mn or Ni, the gap in r²SCAN with a U was mostly too narrow, by up to 1.8 eV.", "r²SCAN+U can choose the wrong magnetic order, or give one to a crystal that really has none."], "values": {"surface_energy_J_per_m2": 1.8, "ionisation_energy_eV": 5.23, "electron_affinity_eV": 0.87, "ionisation_energy_hse06_eV": 5.82, "electron_affinity_hse06_eV": 0.18, "gap_at_face_eV": 2.94, "filled_surface_states_above_valence_top_eV": 0.45, "empty_surface_states_below_conduction_bottom_eV": 0.97, "tensile_surface_stress_averaged_over_directions_N_per_m": 1.6, "outer_atoms_move_out_from_slab_middle_A": {"O": 0.01, "Mg": -0.07}, "moment_within_spheres_of_topmost_atoms_μB": {"Ni": 1.63}, "their_moment_within_spheres_in_the_crystal_μB": {"Ni": 1.69}}, "structure": {"cell": {"a": 5.143, "b": 8.908, "c": 5.142, "beta": 109.47}, "sites": [["Mg", "2a", 0, 0, 0], ["Mg", "4g", 0, 0.3349, 0], ["Mg", "4h", 0, 0.1669, 0.5], ["Ni", "2d", 0, 0.5, 0.5], ["O", "4i", 0.2484, 0, 0.7515], ["O", "8j", 0.2485, 0.1676, 0.2486]], "relaxed_in": "r²SCAN+U (U = 2.4 eV on Ni)", "starting_structure": "a calculated one from the Alexandria database", "slab": {"atoms": 144, "thickness_A": 16.9, "surface_cell": {"a": 5.14, "b": 15.43, "gamma": 83.6}}}, "ground_state": {"method": "r²SCAN+U", "program": "dft", "energy_above_hull_meV_per_atom": 4, "magnetic_order": "antiferromagnetic"}, "run_times": {"this_property": ["The learned potential PET-OMat, first guess at the structure, which DFT may not use (24 atoms): 8 s on 4 vCPUs (AMD EPYC).", "The learned potential PET-OMat, screening and relaxations of candidate slabs, 5 runs: from 10 s (at most 96 atoms) to 2.1 min (at most 200 atoms, 10 faces) on 16 vCPUs, summing to 5.4 min.", "r²SCAN+U relaxation in a fixed cell, 6 runs (spin-polarised, cell with vacuum): from 74 s (120 atoms, 4 k-points, 4 steps) to 3.3 min (192 atoms, 4 k-points, 3 steps) on 16 vCPUs (AMD EPYC), summing to 11 min.", "r²SCAN+U single point, 12 runs (spin-polarised): from 13 s (24 atoms, 72 k-points) to 3.6 min (192 atoms, 6 k-points, cell with vacuum) on 16 vCPUs (AMD EPYC), summing to 14 min.", "r²SCAN+U single point with band energies, 3 runs (spin-polarised, cell with vacuum): from 6.0 min (192 atoms, 6 k-points, bands at 17 k-points) to 6.1 min (192 atoms, 6 k-points, bands at 14 k-points) on 16 vCPUs (AMD EPYC), summing to 18 min.", "r²SCAN+U single point with band energies, 2 runs (24 atoms, bands at 1 k-point, spin-polarised): 17 s (30 k-points) and 17 s (32 k-points) on 4 vCPUs (AMD EPYC).", "HSE06 single point with band energies (24 atoms, 30 k-points, bands at 6 k-points, spin-polarised): 51 s on 16 vCPUs (AMD EPYC).", "HSE06 single point, 3 runs (spin-polarised, cell with vacuum): from 35 min (96 atoms, 3 k-points) to 1.8 h (120 atoms, 4 k-points) on 32 vCPUs (AMD EPYC), summing to 3.6 h.", "Together these used 129 vCPU-hours.", "These runs were for 3 cuts of its faces together."]}}